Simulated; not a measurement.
{"material": "amorphous Si₀.₈Zr₀.₂O₂ on monolayer WS₂", "family": "amorphous insulators on monolayer channels", "design": {"channel": "WS2", "host": "Si", "guest": "Zr", "share": 0.2, "nitrogen": 0}, "what": "one periodic stack of amorphous Si₀.₈Zr₀.₂O₂ and monolayer WS₂, with two interfaces", "formula": "W12Zr8H8O84S24Si32", "method": "A stack is periodic, with one perfect trigonal prismatic sheet of 12 formula units between the two faces of a film of the insulator. The film was melted and quenched alone by the learned potential PET-MAD, with every mass set to 25 u, and four hydrogens on each face, which extra anions balance (two H₂O in an oxide). Restraints kept it within 21 Å, the anions apart, and each hydrogen on an anion near its face. That potential, with D3's dispersion, laid the sheet on the film and set the stack's height. Then r²SCAN+rVV10 relaxed its atoms for up to about eight steps at Γ, and r²SCAN at one other k-point lined up the sheet and the film's middle by the potentials at their atoms. The insulator's edges are medians over 6 cells of the glass alone, which PET-MAD quenched and r²SCAN relaxed. They are from PBE0 with 1/ε∞ of exact exchange, in one snapshot of PET-MAD's zero-point and 300 K vibrations. The sheet is cut from the 2H crystal, as r²SCAN+rVV10 relaxes that. Its edges are the free sheet's in HSE06, each moved as spin–orbit coupling moves r²SCAN's. The code is our DFT code, but for the crystal, the spin–orbit shifts and the glass's ε∞, which are VASP's.", "check_against_measurements": {"summary": "This method failed its check, against 20 barriers for holes by photoemission on MoS₂ and WS₂ of one or more layers. A change of insulator was 1.31 eV off (root mean square), where 0.5 was allowed and predicting no change gives 1.28. The values were 1.0 eV off, and the worst, one each of TiO₂ and ZnO, 2.5 eV. Three changes of channel on silica were 0.95 eV off, against 0.57. Six conduction edges by internal photoemission were from 0.4 eV too low to 1.4 eV too high. These figures are from before hydrogen was tethered to the anions in the melt. The channel's gap, which the barrier for electrons subtracts, is unchecked, as are the density, the permittivity and the bonds.", "properties": {}}, "caveats": ["The barriers rest on the dipoles of the film's faces, which the potential and the assumed amount of hydrogen set, and the standard errors leave that out. The potential feels no long-range field, and nothing keeps a film unpolarised. So a stack's barriers are for the film's middle, between faces whose own can differ by 2 eV. An insulator that is grown on a sheet may meet it quite differently, and its screening of the sheet's gap isn't included.", "A stack has a gap if r²SCAN gives it over 0.3 eV at its one k-point. The others are averaged in, and the mean is unsound if they are the majority.", "By our own rule, a cell is partly crystallised if its cations' strongest Bragg peak is over half a perfect crystal's. Glassy ones have 0.15 to 0.4 of it, and some lie between.", "The hybrid's gaps of these glasses can miss those of real films by about 2 eV either way. Silica's is 9.9 eV against a measured 8.9 (Afanas'ev and Stesmans, 2000).", "The quick quench leaves defects in some films, such as molecules of water, or silicon with under four anions."], "against_photoemission": "This very pair wasn't compared. In the check's SiO₂ on monolayer WS₂, the barrier for holes is 0.97 eV above one group's measured value. In the check's SiO₂ on multilayer WS₂, the insulator's conduction edge over the channel's valence edge is 0.59 eV above one group's measured value, and the barrier for holes is 0.85 eV above one group's measured value. This design may miss by another amount.", "this_stack": {"electron_barrier_ev": 2.765, "hole_barrier_ev": 4.126, "r2scan_gap_at_one_k_point_ev": 2.496}, "mean_of_all_stacks": {"electron_barrier_ev": 2.551, "hole_barrier_ev": 4.341, "percent_with_a_gap": 100.0}, "partly_crystallised": false, "strongest_bragg_peak_of_the_cations": 0.218, "closest_pair_across_without_hydrogen": {"atoms": "S–O", "angstrom": 3.06}, "hydrogens_on_no_anion": 0, "quench_ps": 13.8, "structure_from_learned_potential": {"lattice_angstrom": [[10.97, 0.0, 0.0], [-5.485, 9.5, 0.0], [0.0, 0.0, 27.354]], "sites_fractional": [["W", 0.1592, 0.6653, 0.0585], ["S", 0.826, 0.3323, 0.0016], ["S", 0.825, 0.3329, 0.1157], ["W", 0.3258, 0.9983, 0.0589], ["S", 0.9924, 0.6657, 0.0014], ["S", 0.9921, 0.6655, 0.1155], ["W", 0.1591, 0.1661, 0.0589], ["S", 0.827, 0.8334, 0.0012], ["S", 0.8254, 0.8331, 0.1141], ["W", 0.3258, 0.4987, 0.0584], ["S", 0.993, 0.1673, 0.002], ["S", 0.9922, 0.1655, 0.1159], ["W", 0.492, 0.8317, 0.0582], ["S", 0.1587, 0.4982, 0.0015], ["S", 0.1597, 0.4995, 0.1158], ["W", 0.492, 0.3324, 0.0582], ["S", 0.159, 0.9986, 0.0026], ["S", 0.1588, 0.9989, 0.1159], ["W", 0.6583, 0.665, 0.0578], ["S", 0.3249, 0.3314, 0.0013], ["S", 0.3265, 0.3326, 0.1156], ["W", 0.826, 0.0006, 0.0582], ["S", 0.4922, 0.6652, 0.0009], ["S", 0.4934, 0.6656, 0.1152], ["W", 0.6592, 0.1653, 0.0586], ["S", 0.3253, 0.8324, 0.0014], ["S", 0.3258, 0.832, 0.1157], ["W", 0.8256, 0.4989, 0.0584], ["S", 0.4925, 0.1652, 0.0019], ["S", 0.4923, 0.1665, 0.1156], ["W", 0.9928, 0.8318, 0.0585], ["S", 0.6591, 0.4986, 0.001], ["S", 0.6585, 0.499, 0.1149], ["W", 0.9924, 0.3327, 0.059], ["S", 0.6592, 0.999, 0.0012], ["S", 0.6589, 0.9986, 0.1154], ["O", 0.6226, 0.2302, 0.4602], ["O", 0.3622, 0.3537, 0.458], ["O", 0.1565, 0.7984, 0.6853], ["Si", 0.7211, 0.6194, 0.5743], ["O", 0.5863, 0.7671, 0.6958], ["Si", 0.8724, 0.8499, 0.7746], ["O", 0.4534, 0.8997, 0.6658], ["O", 0.66, 0.3798, 0.6553], ["O", 0.12, 0.0361, 0.3451], ["Si", 0.3806, 0.895, 0.8067], ["O", 0.5931, 0.6477, 0.3104], ["O", 0.3296, 0.7464, 0.8345], ["O", 0.6021, 0.1813, 0.2686], ["O", 0.8876, 0.7231, 0.5653], ["O", 0.0743, 0.6103, 0.7513], ["O", 0.35, 0.044, 0.7108], ["Si", 0.6806, 0.237, 0.4046], ["O", 0.3038, 0.7121, 0.3566], ["Si", 0.3044, 0.7707, 0.5655], ["Si", 0.527, 0.7136, 0.5164], ["Si", 0.9458, 0.5099, 0.403], ["Si", 0.0018, 0.8744, 0.5436], ["Si", 0.1454, 0.7528, 0.4762], ["O", 0.2965, 0.0881, 0.2675], ["Si", 0.1053, 0.278, 0.5629], ["O", 0.7704, 0.2662, 0.8185], ["O", 0.13, 0.9703, 0.5809], ["Si", 0.1778, 0.2898, 0.6623], ["O", 0.4273, 0.6146, 0.4734], ["O", 0.412, 0.5921, 0.7623], ["Zr", 0.7766, 0.0154, 0.5529], ["Si", 0.8706, 0.7246, 0.3793], ["O", 0.698, 0.6328, 0.6319], ["O", 0.8895, 0.9745, 0.7392], ["O", 0.6888, 0.4635, 0.5626], ["Si", 0.2811, 0.1005, 0.3265], ["O", 0.8748, 0.6067, 0.6915], ["O", 0.042, 0.6109, 0.4461], ["O", 0.1933, 0.6956, 0.5219], ["O", 0.3539, 0.0169, 0.3504], ["O", 0.0704, 0.4245, 0.8149], ["Zr", 0.4545, 0.2385, 0.6877], ["O", 0.9383, 0.1914, 0.575], ["O", 0.4941, 0.494, 0.8751], ["Si", 0.0209, 0.7015, 0.7213], ["O", 0.7309, 0.0483, 0.6907], ["O", 0.9098, 0.9491, 0.5307], ["O", 0.0186, 0.1706, 0.6769], ["O", 0.8376, 0.567, 0.3905], ["O", 0.3132, 0.1151, 0.9057], ["O", 0.3227, 0.3563, 0.2382], ["Si", 0.3026, 0.0572, 0.5745], ["O", 0.6163, 0.654, 0.5431], ["Si", 0.3613, 0.4874, 0.435], ["O", 0.0441, 0.5188, 0.3578], ["O", 0.636, 0.0707, 0.3953], ["O", 0.9296, 0.0365, 0.4045], ["O", 0.4411, 0.7559, 0.5531], ["Si", 0.5898, 0.692, 0.3671], ["O", 0.2853, 0.9613, 0.8249], ["O", 0.1948, 0.1413, 0.8294], ["O", 0.569, 0.8234, 0.3828], ["O", 0.9139, 0.2306, 0.7507], ["O", 0.7929, 0.127, 0.48], ["O", 0.1937, 0.2538, 0.6054], ["O", 0.885, 0.7491, 0.3214], ["Si", 0.1292, 0.5067, 0.6166], ["O", 0.7356, 0.741, 0.3976], ["Zr", 0.7562, 0.6053, 0.2752], ["O", 0.2196, 0.4744, 0.4115], ["O", 0.671, 0.1546, 0.5544], ["O", 0.5948, 0.5283, 0.715], ["Si", 0.9246, 0.2758, 0.8075], ["O", 0.0741, 0.8404, 0.4973], ["Si", 0.606, 0.9034, 0.6659], ["Si", 0.8871, 0.1056, 0.7141], ["O", 0.5416, 0.0245, 0.8042], ["Si", 0.7128, 0.5399, 0.6752], ["O", 0.0381, 0.0619, 0.9089], ["Si", 0.6056, 0.1975, 0.798], ["Zr", 0.3957, 0.4305, 0.3044], ["O", 0.7951, 0.6819, 0.2113], ["O", 0.9512, 0.1643, 0.8392], ["Zr", 0.2297, 0.5947, 0.784], ["Zr", 0.7403, 0.9731, 0.4284], ["O", 0.6285, 0.2884, 0.3582], ["Si", 0.2562, 0.2049, 0.4849], ["O", 0.3453, 0.9337, 0.5682], ["Si", 0.3239, 0.891, 0.6991], ["O", 0.6685, 0.9133, 0.6111], ["O", 0.1816, 0.095, 0.4404], ["O", 0.7037, 0.7329, 0.7757], ["O", 0.5902, 0.2516, 0.7455], ["O", 0.1794, 0.4421, 0.6617], ["O", 0.5695, 0.4077, 0.283], ["Si", 0.0301, 0.0752, 0.8499], ["Si", 0.6539, 0.3242, 0.2994], ["O", 0.6446, 0.8626, 0.4909], ["O", 0.9296, 0.9181, 0.828], ["Si", 0.0622, 0.0099, 0.4005], ["O", 0.2414, 0.4742, 0.3155], ["Si", 0.567, 0.6539, 0.7382], ["Zr", 0.7769, 0.3599, 0.5892], ["O", 0.0032, 0.842, 0.4086], ["O", 0.3497, 0.2637, 0.3426], ["O", 0.9638, 0.4593, 0.6205], ["O", 0.4917, 0.2225, 0.833], ["O", 0.3294, 0.1484, 0.523], ["O", 0.2865, 0.8531, 0.4434], ["O", 0.976, 0.7928, 0.7565], ["Zr", 0.4057, 0.8961, 0.3863], ["Si", 0.7351, 0.2313, 0.5006], ["O", 0.3032, 0.2919, 0.6932], ["Si", 0.3242, 0.1156, 0.8459], ["O", 0.849, 0.3414, 0.4118], ["O", 0.8087, 0.454, 0.2865], ["O", 0.3957, 0.1572, 0.6185], ["O", 0.852, 0.3825, 0.5194], ["O", 0.141, 0.2342, 0.5111], ["O", 0.2312, 0.676, 0.6138], ["O", 0.4676, 0.5381, 0.3867], ["O", 0.3399, 0.8232, 0.7512], ["Si", 0.2013, 0.543, 0.3597], ["O", 0.1541, 0.4437, 0.5655], ["H", 0.8157, 0.7453, 0.184], ["H", 0.2902, 0.1592, 0.2482], ["H", 0.5022, 0.1312, 0.2611], ["H", 0.2451, 0.3608, 0.2239], ["H", 0.5157, 0.567, 0.8515], ["H", 0.3949, 0.1331, 0.9245], ["H", 0.129, 0.0774, 0.9197], ["H", 0.5154, 0.4293, 0.8585]]}, "structure_after_r2scan": {"lattice_angstrom": [[10.97, 0.0, 0.0], [-5.485, 9.5, 0.0], [0.0, 0.0, 27.354]], "sites_fractional": [["W", 0.1534, 0.6784, 0.0599], ["S", 0.8201, 0.3449, 0.0026], ["S", 0.8198, 0.3454, 0.1176], ["W", 0.32, 0.0112, 0.0604], ["S", 0.9865, 0.678, 0.0025], ["S", 0.9866, 0.6776, 0.1173], ["W", 0.1527, 0.1782, 0.0599], ["S", 0.8204, 0.8454, 0.0024], ["S", 0.8195, 0.8456, 0.1163], ["W", 0.3199, 0.5115, 0.0595], ["S", 0.9864, 0.1796, 0.0027], ["S", 0.9866, 0.1787, 0.1175], ["W", 0.4867, 0.8448, 0.0598], ["S", 0.1528, 0.5116, 0.0025], ["S", 0.1541, 0.512, 0.1173], ["W", 0.486, 0.3449, 0.0595], ["S", 0.1532, 0.0106, 0.0035], ["S", 0.153, 0.0115, 0.1176], ["W", 0.6527, 0.6775, 0.0595], ["S", 0.3189, 0.3442, 0.0021], ["S", 0.3197, 0.345, 0.1169], ["W", 0.8201, 0.0128, 0.0597], ["S", 0.4865, 0.6783, 0.0021], ["S", 0.4866, 0.6777, 0.117], ["W", 0.6539, 0.1784, 0.0602], ["S", 0.32, 0.8451, 0.0025], ["S", 0.3202, 0.8445, 0.1175], ["W", 0.8195, 0.5114, 0.0598], ["S", 0.4872, 0.1778, 0.0031], ["S", 0.4868, 0.1789, 0.1174], ["W", 0.9866, 0.8444, 0.06], ["S", 0.6531, 0.5112, 0.002], ["S", 0.6517, 0.5102, 0.1168], ["W", 0.9866, 0.3454, 0.0602], ["S", 0.6533, 0.0119, 0.0024], ["S", 0.6532, 0.0115, 0.1173], ["O", 0.6251, 0.2263, 0.4599], ["O", 0.3663, 0.3506, 0.458], ["O", 0.1571, 0.7938, 0.684], ["Si", 0.721, 0.6168, 0.5743], ["O", 0.5891, 0.7641, 0.6952], ["Si", 0.8722, 0.8479, 0.7745], ["O", 0.4544, 0.8948, 0.6642], ["O", 0.6599, 0.3761, 0.6546], ["O", 0.1251, 0.0362, 0.3447], ["Si", 0.3802, 0.892, 0.8052], ["O", 0.5964, 0.6451, 0.311], ["O", 0.3287, 0.7439, 0.8334], ["O", 0.6092, 0.1809, 0.2682], ["O", 0.8871, 0.7251, 0.5669], ["O", 0.0737, 0.61, 0.7517], ["O", 0.3508, 0.0391, 0.7096], ["Si", 0.6852, 0.2341, 0.4045], ["O", 0.3041, 0.7094, 0.3597], ["Si", 0.3029, 0.765, 0.5661], ["Si", 0.5259, 0.7101, 0.5165], ["Si", 0.9503, 0.5066, 0.4023], ["Si", 0.0014, 0.8712, 0.5421], ["Si", 0.1485, 0.7481, 0.4767], ["O", 0.3067, 0.0861, 0.2693], ["Si", 0.107, 0.273, 0.5626], ["O", 0.7697, 0.2632, 0.8171], ["O", 0.1299, 0.9701, 0.5791], ["Si", 0.1772, 0.2837, 0.6622], ["O", 0.422, 0.6081, 0.4749], ["O", 0.4123, 0.5898, 0.7612], ["Zr", 0.7778, 0.01, 0.5522], ["Si", 0.8749, 0.7223, 0.3792], ["O", 0.694, 0.6259, 0.6317], ["O", 0.8858, 0.9741, 0.7407], ["O", 0.6926, 0.4626, 0.5613], ["Si", 0.2876, 0.0998, 0.3279], ["O", 0.8762, 0.6035, 0.6896], ["O", 0.0514, 0.6095, 0.4441], ["O", 0.1907, 0.6874, 0.5229], ["O", 0.3576, 0.0153, 0.3533], ["O", 0.0696, 0.4208, 0.814], ["Zr", 0.4543, 0.234, 0.6874], ["O", 0.9399, 0.1837, 0.5747], ["O", 0.4864, 0.4724, 0.8708], ["Si", 0.0211, 0.6995, 0.7204], ["O", 0.7312, 0.046, 0.6892], ["O", 0.9104, 0.9453, 0.5265], ["O", 0.0185, 0.1624, 0.6763], ["O", 0.8428, 0.565, 0.3905], ["O", 0.3124, 0.1078, 0.9034], ["O", 0.3188, 0.3407, 0.2406], ["Si", 0.3028, 0.0538, 0.5739], ["O", 0.6154, 0.6503, 0.543], ["Si", 0.363, 0.4835, 0.4353], ["O", 0.0455, 0.5106, 0.3567], ["O", 0.6414, 0.0677, 0.3956], ["O", 0.934, 0.0349, 0.404], ["O", 0.4421, 0.755, 0.5533], ["Si", 0.5935, 0.6891, 0.3675], ["O", 0.2839, 0.9585, 0.8216], ["O", 0.1938, 0.1378, 0.8269], ["O", 0.5728, 0.8206, 0.3831], ["O", 0.9142, 0.2333, 0.7479], ["O", 0.7942, 0.1224, 0.4801], ["O", 0.1958, 0.25, 0.6053], ["O", 0.8876, 0.7471, 0.3214], ["Si", 0.1277, 0.5001, 0.6164], ["O", 0.7398, 0.7383, 0.3981], ["Zr", 0.7611, 0.605, 0.2744], ["O", 0.2208, 0.4674, 0.4113], ["O", 0.6711, 0.1494, 0.5542], ["O", 0.5965, 0.5254, 0.7151], ["Si", 0.9235, 0.2726, 0.8056], ["O", 0.0711, 0.8309, 0.4968], ["Si", 0.6073, 0.8992, 0.6652], ["Si", 0.8867, 0.1035, 0.7135], ["O", 0.5417, 0.0206, 0.8029], ["Si", 0.713, 0.5362, 0.6751], ["O", 0.0391, 0.0674, 0.9074], ["Si", 0.6049, 0.1934, 0.7967], ["Zr", 0.3994, 0.4264, 0.3044], ["O", 0.7931, 0.6812, 0.2104], ["O", 0.9482, 0.1571, 0.835], ["Zr", 0.2297, 0.5913, 0.7836], ["Zr", 0.7446, 0.9687, 0.4284], ["O", 0.6351, 0.2859, 0.3578], ["Si", 0.2596, 0.2017, 0.4847], ["O", 0.3415, 0.9275, 0.5684], ["Si", 0.3246, 0.8859, 0.6978], ["O", 0.6704, 0.9074, 0.6103], ["O", 0.185, 0.0916, 0.4403], ["O", 0.7036, 0.7299, 0.7757], ["O", 0.5913, 0.2476, 0.7438], ["O", 0.1767, 0.4349, 0.6616], ["O", 0.5751, 0.4069, 0.2839], ["Si", 0.0304, 0.0728, 0.8484], ["Si", 0.6604, 0.3234, 0.299], ["O", 0.6426, 0.857, 0.49], ["O", 0.9309, 0.9126, 0.8281], ["Si", 0.0664, 0.008, 0.4], ["O", 0.2509, 0.4771, 0.3157], ["Si", 0.568, 0.6512, 0.738], ["Zr", 0.7749, 0.3549, 0.5896], ["O", 0.0088, 0.8403, 0.4077], ["O", 0.3565, 0.2628, 0.3444], ["O", 0.9626, 0.4541, 0.6202], ["O", 0.4906, 0.2186, 0.8308], ["O", 0.3337, 0.1454, 0.5224], ["O", 0.2936, 0.8525, 0.4463], ["O", 0.9752, 0.7935, 0.7536], ["Zr", 0.4101, 0.894, 0.3883], ["Si", 0.7367, 0.2267, 0.5006], ["O", 0.3035, 0.2879, 0.6933], ["Si", 0.3227, 0.1118, 0.8438], ["O", 0.8531, 0.3387, 0.4124], ["O", 0.8145, 0.4543, 0.286], ["O", 0.3971, 0.1538, 0.6177], ["O", 0.8529, 0.3778, 0.5198], ["O", 0.1438, 0.2302, 0.5108], ["O", 0.2315, 0.6693, 0.6143], ["O", 0.472, 0.537, 0.3881], ["O", 0.3415, 0.8194, 0.7498], ["Si", 0.2045, 0.5396, 0.36], ["O", 0.1531, 0.4379, 0.5653], ["H", 0.8203, 0.7576, 0.1875], ["H", 0.2963, 0.1529, 0.2488], ["H", 0.5091, 0.1283, 0.261], ["H", 0.2425, 0.3424, 0.2239], ["H", 0.5274, 0.5639, 0.8558], ["H", 0.3983, 0.1443, 0.9218], ["H", 0.1272, 0.0777, 0.919], ["H", 0.5251, 0.4238, 0.8531]]}, "definitions": "The barrier for holes is the channel's valence edge less the insulator's, and that for electrons is the insulator's conduction edge less the channel's. By our own rule, the glass's valence edge passes over one filled level for every 20 anions, which in oxides usually puts it 0.2 to 0.7 eV under the highest, and with nitrogen can put it further. Its conduction edge passes over up to as many empty levels that are spread over fewer than ten atoms.", "run_times": ["r²SCAN and HSE06 on the channel in our DFT code, 2 runs (3 to 12 atoms): 22 to 28 s each on 16 vCPUs (AMD EPYC, Intel Xeon).", "melt, quench and vibrations of the glass with PET-MAD, 6 runs (105 atoms): 2,096 to 2,919 s each on 4 vCPUs (AMD EPYC).", "r²SCAN relaxation of the glass in our DFT code, 6 runs (105 atoms): 147 to 298 s each on 16 vCPUs (AMD EPYC, Intel Xeon).", "levels of the glass in our DFT code, once with HSE06 and twice with dielectric-dependent PBE0, 6 runs (105 atoms): 172 to 448 s each on 16 vCPUs (AMD EPYC, Intel Xeon).", "melt and quench of the film with PET-MAD, 16 runs (132 atoms): 1,744 to 2,681 s each on 4 vCPUs (AMD EPYC).", "relaxation of the sheet on the film with PET-MAD and D3, 16 runs (168 atoms): 298 to 774 s each on 4 vCPUs (AMD EPYC, Intel Xeon).", "r²SCAN+rVV10 relaxation of the stack in our DFT code, 16 runs (168 atoms): 59 to 331 s each on 16 vCPUs (AMD EPYC, Intel Xeon)."]}